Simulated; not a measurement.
{"formula": "CuZr4Se8", "space_group": "F-43m", "property": "electric field gradients and quadrupole couplings", "method": {"name": "r²SCAN", "program": "dft", "known_error": "In our tests on 74 crystals, 83 quadrupole couplings of various elements lay typically 10% from the measured ones, and within 25% four times in five, though small ones can be far off."}, "notes": ["The gradients are for atoms at rest. Vzz is the tensor's principal value of largest size. A coupling is the size of eQVzz/h, for the isotope's tabulated quadrupole moment Q (Stone, IAEA, INDC(NDS)-0833, 2021). A site's number counts its element's sites in the structure's order."], "caution": "Some of these results are doubtful; see the notes after them.", "values": {"sites": {"Cu": {"Vzz_1e21_V_per_m2": 0.0}, "Zr": {"Vzz_1e21_V_per_m2": 2.11, "asymmetry": 0.0, "Vzz_axis": "along ⟨111⟩", "isotope": "91Zr", "quadrupole_coupling_size_MHz": 9.0, "highest_NQR_line_MHz": 2.7}, "Se1": {"Vzz_1e21_V_per_m2": 4.84, "asymmetry": 0.0}, "Se2": {"Vzz_1e21_V_per_m2": null}}}, "structure": {"cell": {"a": 10.876}, "sites": [["Cu", "4a", 0, 0, 0], ["Zr", "16e", 0.378, 0.378, 0.378], ["Se", "16e", 0.1271, 0.1271, 0.1271], ["Se", "16e", 0.6245, 0.6245, 0.6245]], "relaxed_in": "r²SCAN", "starting_structure": "a calculated one, made by putting other elements into a structure from the Materials Project or the Crystallography Open Database and relaxing it with the learned potential PET-OMat"}, "ground_state": {"method": "r²SCAN", "program": "dft", "energy_above_hull_meV_per_atom": 25, "magnetic_order": "none"}, "notes_on_the_results": {"notes": ["In 10²¹ V/m², Vzz comes out as −0.08 (asymmetry 0.00) at Se2. That isn't given as a value, since it changes much with the k-points.", "Among the atoms of Zr, Vzz lies along 4 different directions.", "At Se1, a coarser mesh of k-points may change the gradient by up to a quarter, or by 0.04 × 10²¹ V/m² where it is small."]}, "run_times": {"this_property": ["r²SCAN single point with electric field gradients, 2 runs (13 atoms): 29 s (7×7×7 k-mesh) and 42 s (9×9×9 k-mesh) on 4 vCPUs (AMD EPYC)."]}}